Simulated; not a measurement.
{"formula": "CsYCdSe3", "space_group": "Cmcm", "property": "the gap in a hybrid whose share of exact exchange follows the crystal's screening", "method": {"name": "a dielectric-dependent hybrid, starting from the crystal as relaxed in r²SCAN+rVV10", "program": "dft", "run_in": "DD-r²SCANH with spin–orbit coupling", "in_general": "DD-r²SCANH is r²SCAN with a share 1/ε∞ of exact exchange at every range. Elements beyond Ni bring spin–orbit coupling, except beside some lanthanides. Zero-point motion, narrowing wide gaps by up to 1 eV, is omitted. Allowing for both, over 39 solids (Riemelmoser et al., 2026, Nat. Commun. 17, 8323) its mean error was 0.1 eV for gaps under 4.5 eV and 0.4 above. HSE06 rivals it only below 2 eV. The DFT code gives the permittivity and the levels, and our own scripts find the band edges among them.", "caveats": ["This hybrid has no fitted number, but its authors chose r²SCAN as its base by agreement with measured band gaps, and this crystal may have been among those compared."]}, "values": {"band_gap_by_DD-r²SCANH_in_eV": 3.69, "excess_of_the_least_direct_gap_over_the_band_gap_by_DD-r²SCANH_in_eV": 0.03, "electronic_permittivity_by_r²SCAN": 5.09}, "structure": {"cell": {"a": 4.247, "b": 15.82, "c": 11.094}, "sites": [["Cs", "4c", 0, 0.2571, 0.25], ["Y", "4a", 0, 0, 0], ["Cd", "4c", 0, 0.5431, 0.25], ["Se", "4c", 0, 0.9407, 0.25], ["Se", "8f", 0, 0.379, 0.5444]], "relaxed_in": "r²SCAN+rVV10", "starting_structure": "a measured one from the Crystallography Open Database"}, "notes_on_the_results": {"notes": ["The DFT code calculated the crystal as relaxed in r²SCAN+rVV10, with no atom moved, in the dielectric-dependent hybrid DD-r²SCANH, which here is r²SCAN with 19.7% exact exchange at every range.", "That share is the inverse of the electronic permittivity, which by perturbation theory in r²SCAN is 5.09, the mean of the principal values 4.19, 5.47 and 5.60.", "Band gap in DD-r²SCANH, with spin–orbit coupling: 3.69 eV, indirect, from Γ to the zone-boundary point k = (0, 1, 0). The least direct gap is 3.72 eV, at Γ. Without the coupling the band gap is 3.81 eV. The change that the coupling makes was found on a coarser k-mesh. Here k is in the reciprocal axes of the conventional cell."]}, "run_times": {"this_calculation": ["r²SCAN DFPT permittivity and Born charges with their ground state (12 atoms, 40 k-points, further k-points of its own for the field's response): 32 s on 16 vCPUs (AMD EPYC).", "r²SCAN-based global hybrid single point with band energies, 2 runs (12 atoms): 45 s (12 k-points, bands at 4 k-points) and 65 s (24 k-points, bands at 3 k-points) on 16 vCPUs (AMD EPYC).", "r²SCAN+SOC single point with band energies (12 atoms, 20 k-points, with a search for the band edges over many further k-points): 12 s on 16 vCPUs (AMD EPYC).", "r²SCAN-based global hybrid+SOC single point (12 atoms, 12 k-points): 3.5 min on 16 vCPUs (AMD EPYC).", "Together these used 97 vCPU-minutes."]}}